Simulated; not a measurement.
{"property": "capture of carriers at a defect's level", "host": "silicon", "formula": "Si", "space_group": "Fd-3m", "defect": "Ga on a site of Si next to an interstitial Mn", "symbol": "Ga_Si–Mn_i", "level": "(+1/0)", "series": ["Capture at the levels of Ga_Si–Mn_i in silicon", "Capture at the (+1/0) level of Ga_Si in silicon, alone and with a neighbouring defect", "Capture at the (+1/0) level of Mn_i in silicon, alone and with a neighbouring defect"], "method": "Every value is calculated by DFT, and not measured, in our plane-wave PAW DFT code. Each is under its method's name: the screened hybrid HSE06; DD-r²SCAN, which is r²SCAN with a share of 1/ε∞ = 0.089 of unscreened exact exchange; the middle-range hybrid HISS; or plain r²SCAN, whose gap is too narrow. The cell has 216 sites, on r²SCAN's lattice, with a shifted 2×2×2 k-mesh and smooth cutoffs centred on 360 eV (HSE06 and HISS) and 480 eV (DD-r²SCAN and r²SCAN). Each charge's start came from a search of many sites, shapes and spins in r²SCAN and HSE06, on an earlier build. HSE06 relaxed those starts. To find two states that a downhill path joins, one charge's structure is then given the other charge and relaxed. Each method relaxed both states at those spins, and followed each along the line through the minima, with closed shells kept unpolarised. Lower electronic states were searched for at both minima's structures, and not at the other points. The points take a looser SCF tolerance than the default, which moved a test's energy by under 0.2 meV. Where the carrier leaves its orbital on the defect, the difference of the two curves is extended as a straight line. Levels have Kumagai and Oba's correction (Phys. Rev. B 89, 195205), and count from that method's own band edges. Cross-sections follow Alkauskas, Yan and Van de Walle (Phys. Rev. B 90, 075202), on each method's anharmonic curves. All take HSE06's electron–phonon coupling with the bands within 26 meV of the edge, uncorrected for the cell's charge, and a point charge's Sommerfeld factor at HSE06's harmonic mean mass. That analysis is by our own code. There is no spin–orbit coupling, dispersion term, vibrational entropy or narrowing of the gap by vibrations.", "lab_check": {"result": "This kind missed most of the marks that were set before it was compared with measurements. Only its levels passed. The figures are HSE06's, mostly for Si, Ge and GaN, and no gate oxide or silicon nitride was checked.", "levels": "Passed in HSE06 and DD-r²SCAN, and missed in the other two. 55 of 57 were found, and missed by 0.13 eV on average (10% of the gap), and by up to 0.67. DD-r²SCAN's missed by 0.13, HISS's by 0.18 and r²SCAN's by 0.28. Differences within a host missed by 0.14 eV, which is 90% of their mean size, though those over 0.2 eV had the right sign in 93% of pairs. The only three in oxides (Ga₂O₃ and ZnO) were all about 0.4 eV too shallow (34 to 71% of their depth). HSE06's gaps of GaN and AlN are 8% too narrow, and the other hybrids' 5 to 16% too wide. Oxides' gaps may be further off.", "relaxation_energies": "Missed. 20 were too large by 0.17 eV on average (53% of the measured mean), as an offset and not a factor, and the other hybrids' were larger still. In GaN about 0.07 eV of that comes from how the measured ones are defined. Changes within a host were good to 28%, and those over 0.1 eV had the right sign in 96% of pairs. Ten phonon energies were 37% too low, largely as they leave out the ions beyond the cell.", "light": "Missed. All 16 energies were too low, by 0.45 eV on average (17%; DD-r²SCAN's missed by 12% and HISS's by 11%) and by up to 1.3 in ZnO, though changes over 0.2 eV within a host all had the right sign. Ten widths in GaN were within 11% on average, but their order was unreliable.", "cross_sections": "Missed badly. 30 of 44 got a value. The 16 that release under three times their relaxation energy were off by a median factor of 10, and by up to 10⁵. The other 14 were off by a median factor of about 6,000, and by up to 10¹⁰ or more, nearly all too low, as were all 7 at attractive centres.", "barriers": "Missed. The cross-sections' own had a value for only 11, which missed by 0.02 eV on average, or as much as their size. Of the 16 classical barriers on the curves, 8 were under 0.1 eV, and the rest were 0.12 to 2.3 eV. So a high barrier or a small cross-section here doesn't show that the real capture is slow."}, "known_error": "A random sample, of 69 levels of 25 defects, was repeated in HSE06 in a cell about twice as large, at one k-point. In gaps over 2 eV the levels moved by 0.3% of the gap on average, the relaxation energies by 1.5% of their mean and the barriers by 5% of theirs. In narrower gaps those were 1.3%, 7% and 27%, the last mostly in a few cases. Cross-sections typically moved under twofold, but at worst by over 10⁵ (in Ge). By the later, fuller set of those repeats, about one in nine distances between the minima, and one in seven Huang–Rhys factors, moved by 10% or more. Searching 26 crossings in all coordinates changed their barriers by about 20% of their mean, and lowered 5 by over 0.1 eV. In a small cell, VASP's HSE06 repeated 172 sums of the two relaxation energies to 0.3% of their mean in the wider gaps, and to 0.5% in the narrower. In one more it ended in another electronic state, and was 55% higher. A barrier that rests on an extended curve is rough. Searching 61 defects again, with three times the random moves, found a lower state at 7 of their 183 stable charges (4%).", "definitions": "Q is the mass-weighted distance along the straight line from the higher charge's minimum (x = 0) to the lower's (x = 1). A charge's relaxation energy is its energy at the other's structure above its own minimum. Its phonon energy is from the cell's curvature along Q about that minimum, and its Huang–Rhys factor counts the phonons in its relaxation. A barrier on the curves is the least classical energy at which the two states meet, with the carrier at its band's edge. Tunnelling or a crossing off the line can make a real activation energy far lower, and a repulsive centre's field adds to it. Marcus's is (released − λ)²/4λ, for the mean relaxation energy λ, where the two are within twofold. A capture is inverted if it releases more than the final charge's relaxation energy. Light's energies are vertical ones, between the level and that band's edge. They're given where they lie in the gap and both charges keep the carrier on the defect, and don't show that it glows. A width is at half height, for a Gaussian. It takes one vibration along the line for all those in the cell, and so is narrower than they would give wherever soft and stiff ones both take part. A cross-section is for direct capture by many phonons alone, into one final structure, and is the coefficient over √(3kT/m), with the density-of-states mass. It leaves out capture through excited or hydrogen-like states, other vibrations, Auger capture and light, so a real one can be far larger. The carrier is taken to be in its band, though many oxides trap holes by themselves. A host's atom between the sites, with an empty site beside it, has sometimes just swung aside by about 1 Å, with its bonds whole. A small v is a vacancy.", "notes_with_values_in_HSE06_unless_they_name_another_method": ["Some of these results are doubtful; see the notes after them."], "band_gap_eV": {"HSE06": 1.14, "DD-r²SCAN": 1.15, "HISS": 1.42, "r²SCAN": 0.77}, "level_above_valence_band_eV": {"HSE06": 0.88, "DD-r²SCAN": 0.78, "HISS": 1.16, "r²SCAN": 0.47}, "distance_between_the_minima_u½Å": {"HSE06": 1.07, "DD-r²SCAN": 1.06, "HISS": 1.1, "r²SCAN": 1.02}, "longest_move_of_an_atom_Å": {"HSE06": 0.07, "DD-r²SCAN": 0.07, "HISS": 0.07, "r²SCAN": 0.07}, "states": [{"charge": 1, "net_spin_μB": 5, "structure_in_HSE06": "One Mn lies between the sites, with 1 Ga at 2.47 Å and 9 Si at 2.52 to 2.81 Å. One Ga lies on a 4-fold site of Si, with 4 Si at 2.33 to 2.48 Å and 1 Mn at 2.47 Å. Those two atoms are 2.47 Å apart.", "relaxation_energy_eV": {"HSE06": 0.08, "DD-r²SCAN": 0.08, "HISS": 0.1, "r²SCAN": 0.07}, "phonon_energy_meV": {"HSE06": 24, "DD-r²SCAN": 24, "HISS": 26, "r²SCAN": 23}, "Huang_Rhys_factor": {"HSE06": 3.4, "DD-r²SCAN": 3.3, "HISS": 3.9, "r²SCAN": 2.9}}, {"charge": 0, "net_spin_μB": 4, "structure_in_HSE06": "One Mn lies between the sites, with 9 Si at 2.43 to 2.80 Å and 1 Ga at 2.50 Å. One Ga lies on a 4-fold site of Si, with 4 Si at 2.33 to 2.46 Å and 1 Mn at 2.50 Å. Those two atoms are 2.50 Å apart.", "relaxation_energy_eV": {"HSE06": 0.07, "DD-r²SCAN": 0.07, "HISS": 0.09, "r²SCAN": 0.06}, "phonon_energy_meV": {"HSE06": 24, "DD-r²SCAN": 24, "HISS": 25, "r²SCAN": 23}, "Huang_Rhys_factor": {"HSE06": 3.1, "DD-r²SCAN": 3.0, "HISS": 3.5, "r²SCAN": 2.6}}], "electron_capture": {"reaction": "Ga_Si–Mn_i(+1) + e⁻ → Ga_Si–Mn_i(0)", "centre": "attractive", "energy_released_eV": {"HSE06": 0.26, "DD-r²SCAN": 0.37, "HISS": 0.27, "r²SCAN": 0.31}, "barrier_rests_on_an_extended_curve_in": "HSE06, DD-r²SCAN, HISS and r²SCAN", "barrier_on_the_curves_eV": {"HSE06": 0.12, "DD-r²SCAN": 0.35, "HISS": 0.1, "r²SCAN": 0.26}, "Marcus's_barrier_eV": {"HSE06": 0.1, "DD-r²SCAN": 0.29, "HISS": 0.08, "r²SCAN": 0.23}, "emitted_light_eV": {"HSE06": 0.18, "DD-r²SCAN": 0.3, "HISS": 0.18, "r²SCAN": 0.25}, "its_width_at_0_K_eV": {"DD-r²SCAN": 0.09, "HISS": 0.1}, "absorbed_light_that_frees_the_carrier_eV": {"HSE06": 0.34, "DD-r²SCAN": 0.45, "HISS": 0.36, "r²SCAN": 0.37}, "doubts_on_the_cross_section": "In HSE06 the capture releases over three times its relaxation energy, where one vibration gives far too little, and other routes usually take over.", "direct_multiphonon_cross_section_at_300_K_cm²": {"HSE06": 1.7e-14, "DD-r²SCAN": 1e-16, "HISS": 2.5e-14, "r²SCAN": 8.3e-16}, "its_range_among_the_hybrids_in_decades": 2.4, "in_HSE06": {"coupling_eV_per_u½Å": 0.037, "coupling_taken_at": "Ga_Si–Mn_i(0)", "Sommerfeld_factor_at_300_K": 7.4, "coefficient_at_300_K_cm³_per_s": 3.5e-07, "cross_section_cm²": {"150 K": 9e-15, "450 K": 2.5e-14}, "its_activation_energy_near_300_K_eV": 0.03}}, "hole_capture": {"reaction": "Ga_Si–Mn_i(0) + h⁺ → Ga_Si–Mn_i(+1)", "centre": "neutral", "energy_released_eV": {"HSE06": 0.88, "DD-r²SCAN": 0.78, "HISS": 1.16, "r²SCAN": 0.47}, "barrier_rests_on_an_extended_curve_in": "HSE06", "barrier_on_the_curves_eV": {"HSE06": 1.66, "DD-r²SCAN": 1.43, "HISS": "over 2.5", "r²SCAN": 0.54}, "Marcus's_barrier_eV": {"HSE06": 2.06, "DD-r²SCAN": 1.65, "HISS": "over 2.5", "r²SCAN": 0.65}, "emitted_light_eV": {"HSE06": 0.8, "DD-r²SCAN": 0.7, "HISS": 1.06, "r²SCAN": 0.4}, "its_width_at_0_K_eV": {"HSE06": 0.11, "DD-r²SCAN": 0.11, "HISS": 0.12, "r²SCAN": 0.1}, "absorbed_light_that_frees_the_carrier_eV": {"HSE06": 0.96, "DD-r²SCAN": 0.85, "HISS": 1.25, "r²SCAN": 0.53}, "doubts_on_the_cross_section": "In HSE06 the capture releases over three times its relaxation energy, where one vibration gives far too little, and other routes usually take over.", "direct_multiphonon_cross_section_at_300_K_cm²": {"HSE06": "under 1e-24", "DD-r²SCAN": "under 1e-24", "HISS": "under 1e-24", "r²SCAN": 4.4e-20}, "in_HSE06": {"coupling_eV_per_u½Å": 0.018, "coupling_taken_at": "Ga_Si–Mn_i(0)", "Sommerfeld_factor_at_300_K": 1.0}}, "agreement_between_methods": {"the_level_lies": {"in the gap's upper half": "HSE06, DD-r²SCAN, HISS and r²SCAN"}, "the_lower_barrier_on_the_curves_is": {"the electron's": "HSE06, DD-r²SCAN, HISS and r²SCAN"}, "the_electron's_capture_is": {"inverted": "HSE06, DD-r²SCAN, HISS and r²SCAN"}, "the_hole's_capture_is": {"inverted": "HSE06, DD-r²SCAN, HISS and r²SCAN"}, "range_of_λ_among_the_hybrids_as_percent_of_its_mean": 23}, "atoms_in_HSE06": {"orbital_that_takes_the_carrier": "By Löwdin's projections at x = 0.5 and one k-point, which can make like atoms differ, it has 46% on Mn1 (mostly d), 7% on Si8 (mostly p) and 6% on Si9 (mostly p), and 7% on the half of the atoms that is furthest from the defect.", "bonds_and_near_distances_that_change_most_Å_from_+1_to_0": ["Si10–Mn1 2.814 → 2.720", "Si5–Mn1 2.517 → 2.435", "Si4–Mn1 2.713 → 2.772", "Si4–Ga1 2.485 → 2.446", "Si8–Si6 2.419 → 2.384", "Si9–Si7 2.419 → 2.384"], "columns": "atom | place at x = 0, in Å from the defect's middle | move to x = 1, in Å | moments at x = 0 and 1, in μB", "nearest_atoms": ["Ga1 | 0.71 0.71 -0.71 | -0.03 -0.03 0.00 | 0.07 0.05", "Mn1 | -0.71 -0.71 0.71 | -0.03 -0.03 0.05 | 4.03 3.59", "Si1 | 2.06 2.06 -2.06 | -0.02 -0.02 0.02 | 0.01 0.00", "Si2 | 2.00 -0.79 0.79 | -0.04 0.01 0.00 | 0.06 0.04", "Si3 | -0.79 2.00 0.79 | 0.01 -0.04 0.00 | 0.06 0.04", "Si4 | -0.79 -0.79 -2.00 | 0.01 0.01 -0.01 | 0.06 0.02", "Si5 | -2.20 -2.20 -0.66 | 0.04 0.04 0.03 | 0.07 0.04", "Si6 | -2.20 0.66 2.20 | -0.03 -0.01 -0.02 | 0.07 0.05", "Si7 | 0.66 -2.20 2.20 | -0.01 -0.03 -0.02 | 0.07 0.05", "Si8 | -3.52 -0.77 0.77 | -0.02 0.02 0.01 | 0.04 0.00", "Si9 | -0.77 -3.52 0.77 | 0.02 -0.02 0.01 | 0.04 0.00", "Si10 | -0.77 -0.77 3.52 | 0.01 0.01 -0.04 | 0.04 0.03", "Si11 | -3.56 -3.56 -2.01 | 0.04 0.04 0.04 | 0.02 0.01"]}, "curves_in_HSE06": {"columns": "x | Q in u½Å | the cell's energy in eV above its own minimum, of Ga_Si–Mn_i(+1) | of Ga_Si–Mn_i(0). Brackets mark a point that the curve leaves out, as one charge's electrons are changing their state there or before it, and a dash one that wasn't obtained.", "points": ["-5.97 | -6.40 | 2.590 | –", "-4.31 | -4.62 | 1.389 | –", "-2.76 | -2.97 | 0.588 | –", "-1.30 | -1.40 | 0.135 | (0.253)", "0.00 | 0.00 | 0.000 | (0.073)", "0.25 | 0.27 | 0.005 | 0.042", "0.50 | 0.54 | 0.021 | 0.019", "0.75 | 0.81 | 0.047 | 0.005", "1.00 | 1.07 | 0.084 | 0.000", "2.34 | 2.51 | 0.476 | 0.150", "3.66 | 3.93 | 1.201 | 0.620", "4.92 | 5.28 | 2.248 | 1.421", "6.19 | 6.64 | (3.662) | 2.623"]}, "host_crystal": {"primitive_cell_Å": ["0.0000 2.7221 -2.7221", "-2.7221 -2.7221 0.0000", "0.0000 2.7221 2.7221"], "supercell_matrix": [[-3, -6, -3], [-3, 0, 3], [-3, 0, -3]], "nearest_image_Å": 16.3, "means_over_directions_in_HSE06": {"optical_permittivity": 11.22, "static_permittivity": 11.2}, "masses_of_one_band_and_valley_in_HSE06": {"electron": {"density_of_states": 0.32, "harmonic_mean": 0.26}, "hole": {"density_of_states": 0.57, "harmonic_mean": 0.22}}}, "notes_on_the_results": {"notes_with_values_in_HSE06_unless_they_name_another_method": ["In HSE06 and r²SCAN the carrier changes its orbital on the defect between the minima. The curves keep to one orbital, so barriers beyond that change are less sure."]}, "run_times": ["HSE06 relaxation and search for lower electronic states in our DFT code, 3 runs (217 atoms): 64 to 137 s each on one H100.", "HSE06 in our DFT code: both charges' relaxations, the points of both curves, and the searches for lower electronic states (217 atoms): 682 s on one H100.", "HSE06 relaxation of the perfect supercell, and band edges in the primitive cell, in our DFT code (216 atoms): 15 s on one H200.", "HSE06 electron–phonon couplings with the band edges in our DFT code (217 atoms): 277 s on one H100.", "DD-r²SCAN in our DFT code: both charges' relaxations, the points of both curves, and the searches for lower electronic states (217 atoms): 1,081 s on one H100.", "DD-r²SCAN relaxation of the perfect supercell, and band edges in the primitive cell, in our DFT code (216 atoms): 21 s on one H100.", "HISS in our DFT code: both charges' relaxations, the points of both curves, and the searches for lower electronic states (217 atoms): 837 s on one H100.", "HISS relaxation of the perfect supercell, and band edges in the primitive cell, in our DFT code (216 atoms): 27 s on one H200.", "r²SCAN in our DFT code: both charges' relaxations, the points of both curves, and the searches for lower electronic states (217 atoms): 5,470 s on 32 vCPUs (AMD EPYC 9755).", "r²SCAN relaxation of the perfect supercell, and band edges in the primitive cell, in our DFT code (216 atoms): 62 s on 32 vCPUs (AMD EPYC)."]}